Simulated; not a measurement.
{"formula": "CsUNbO6", "space_group": "P2_1/c", "property": "orbital make-up of the electronic states", "method": {"name": "r²SCAN, with Löwdin's projections of the states", "program": "our DFT code", "known_error": "In our tests on 61 crystals, our DFT code and VASP agreed within 0.05 eV on a centre and 1 point on a share nine times in ten, but another choice of orbitals often changes a share by 10 to 60% of itself, and typically moves a centre by 0.1 eV, or by 0.3 for an early metal's d and 0.7 for a metal's p."}, "notes": ["Our DFT code projects the states on free atoms' orbitals, made orthogonal by Löwdin's method, and our own script averages over energy, so counts and shares are approximate.", "A shell's centre is the mean energy of the middle 80% of its filled states, over all its element's atoms, and its marks are the means around their 10% and 90% points. Its count includes its share of the bonds, so a formally empty shell has one too.", "What a shell has below the lowest energy that is counted, as in the 2s bands of N, O and F, is left out, so its count can be short.", "Energies are from the valence-band top, and states are counted down to −12 eV, or −17 for Cs 5p. A shell may have gaps between its marks, so its centre is a mean and needn't be a level. Weight in a distant band can pull a mark far out, and the centre too.", "In reality the 5f states of U are much changed by spin–orbit coupling and by correlation, which are left out, so their figures are only a rough guide.", "The shares of the highest filled and the lowest empty state are means over any states that are degenerate with them. Those within 0.3 eV can differ, since a flatter band nearby can outweigh that state.", "The rest of the states lies in shells that aren't named, such as most elements' outer s, or in no orbital, as between the atoms. Most metals' empty p shells aren't projected on, so their neighbours' counts and shares take in part of that weight.", "The empty d shell of Cs isn't projected on, so the other atoms' shares take in part of that weight.", "The d shell of U is wide enough to take in part of the neighbours' states, so its weight in the filled states can be too high.", "These states are calculated without spin–orbit coupling, which would split Cs 5p.", "The remaining notes are on the crystal's structure and ground state.", "Where empty 5f levels set the gap, that in r²SCAN can be far narrower than a hybrid functional's, and we haven't tested it against measurement.", "With spin–orbit coupling a gap in r²SCAN is usually too narrow, so it needn't be nearer the real one than the gap without."], "caution": "The crystal's structure or ground state is in some doubt; see the notes after the results.", "structure": {"cell": {"a": 7.577, "b": 8.729, "c": 10.703, "beta": 104.61}, "sites": [["Cs", "4e", 0.0384, 0.2262, 0.3585], ["U", "4e", 0.4872, 0.0177, 0.1784], ["Nb", "4e", 0.3865, 0.6504, 0.9444], ["O", "4e", 0.1515, 0.6329, 0.9288], ["O", "4e", 0.2469, 0.0604, 0.1262], ["O", "4e", 0.2723, 0.0222, 0.7676], ["O", "4e", 0.425, 0.7126, 0.7795], ["O", "4e", 0.4655, 0.0585, 0.3895], ["O", "4e", 0.4646, 0.6473, 0.5052]], "relaxed_in": "r²SCAN", "starting_structure": "a measured one from the Crystallography Open Database"}, "values": {"filled_shells": {"Cs 5p": {"electrons_per_atom": 6.0, "centre_eV": -5.77, "lower_mark_eV": -5.9, "upper_mark_eV": -5.2}, "U 6d": {"electrons_per_atom": 1.7, "centre_eV": -3.07, "lower_mark_eV": -4.2, "upper_mark_eV": -2.0}, "U 5f": {"electrons_per_atom": 2.6, "centre_eV": -1.59, "lower_mark_eV": -3.1, "upper_mark_eV": -0.2}, "Nb 4d": {"electrons_per_atom": 2.6, "centre_eV": -3.07, "lower_mark_eV": -4.3, "upper_mark_eV": -1.6}, "O 2p": {"electrons_per_atom": 4.7, "centre_eV": -1.99, "lower_mark_eV": -3.8, "upper_mark_eV": -0.5}}, "shares_within_0.3_eV_of_the_valence_band_top_percent": {"O 2p": 70, "U 5f": 22, "the rest": 8}, "shares_within_0.3_eV_of_the_conduction_band_bottom_percent": {"U 5f": 94, "O 2p": 4, "Nb 4d": 2, "the rest": 1}, "shares_of_the_highest_filled_state_percent": {"O 2p": 69, "U 5f": 22, "Nb 4d": 1, "the rest": 8}, "shares_of_the_lowest_empty_state_percent": {"U 5f": 93, "Nb 4d": 4, "O 2p": 2, "U 6d": 1, "the rest": 1}}, "ground_state": {"method": "r²SCAN", "program": "our DFT code", "energy_above_hull_meV_per_atom": 0, "magnetic_order": "none"}, "notes_on_the_results": {"notes": ["The highest energy at which Cs 5p holds most of the states is −5.64 eV, and the next band begins 1.00 eV above that.", "The remaining notes are on the crystal's structure and ground state.", "The ground state's band edges weren't searched for again with spin–orbit coupling, so its gap with that may be too wide."]}, "run_times": {"this_property": ["Our DFT code, r²SCAN single point with density of states (36 atoms, 36 k-points, 336-point k-mesh for the density of states): 1.9 min on 16 vCPUs (AMD EPYC)."]}}